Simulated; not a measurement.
{"formula": "CeCo2Si2", "space_group": "I4/mmm", "property": "surface energy and work function", "of": {"face": "(0 0 1)", "terminations": ["Ce, with Si at 1.28 Å beneath it as cut", "Si, with 2 Co at 1.09 Å beneath it as cut"]}, "method": {"name": "r²SCAN on a slab", "program": "dft", "known_error": "In our r²SCAN tests on four faces of Fe and Ni, work functions were 0.25 to 1.0 eV too low, and Fe's mean surface energy matched measurement; other magnets' are untested."}, "notes": ["The slab was started in the crystal's magnetic order, and no other was tried at the face.", "Its f electrons can settle in other orbitals than the crystal's, which isn't checked directly. In our tests that moved a metal's surface energy by about 0.1 J/m², and made an oxide's far too high.", "The surface stress is rough: in our test on one face of a metal, it went from 0.8 to 1.9 N/m with the mesh and the thickness.", "The moments are sizes, for each element's outermost atoms, however deep those lie. Each is within a sphere whose radius is about 0.4 of its atom's shortest bond, so a change in that bond at the face changes the value by that alone.", "The cut breaks 24.9 Ce–Co (3.11 Å), 24.9 Ce–Si (3.11 Å) and 6.2 Si–Si (2.57 Å) bonds per nm², for the two new faces together.", "The slab's two sides differ, so its energy and stress are their means, and any pair of numbers is in the order of the terminations.", "The slab is bare and stoichiometric. A learned potential (PET-OMat) chose its cut and starting positions, from which r²SCAN relaxed it, with its middle held. A reconstruction may have been missed, and no other thickness was tried.", "The remaining notes are on the crystal's structure and ground state.", "r²SCAN leaves the 4f electron of trivalent Ce at the Fermi level, which can make an insulator a metal. A partly filled 4f shell has several states in r²SCAN, and a calculation can end in one that is up to 0.1 eV per atom above the lowest.", "r²SCAN can give a metal moments that are too large, or that the real one lacks, and can choose the wrong order."], "caution": "Some of these results are doubtful; see the notes after them.", "values": {"mean_surface_energy_J_per_m2": 1.61, "work_function_eV": [2.36, 4.81], "mean_tensile_surface_stress_averaged_over_directions_N_per_m": 0.7, "outer_atoms_move_out_from_slab_middle_A": [{"Ce": -0.19}, {"Si": -0.16}], "moment_within_spheres_of_topmost_atoms_μB": [{"Ce": 1.01, "Co": 0.78}, {"Ce": 0.62, "Co": 0.66}], "their_moment_within_spheres_in_the_crystal_μB": [{"Ce": 0.69, "Co": 0.73}, {"Ce": 0.69, "Co": 0.73}]}, "structure": {"cell": {"a": 4.011, "c": 9.487}, "sites": [["Ce", "2a", 0, 0, 0], ["Co", "4d", 0, 0.5, 0.25], ["Si", "4e", 0, 0, 0.3648]], "relaxed_in": "r²SCAN", "starting_structure": "a measured one from the Crystallography Open Database", "slab": {"atoms": 15, "thickness_A": 14.2, "surface_cell": {"a": 4.01, "b": 4.01, "gamma": 90.0}}}, "ground_state": {"method": "r²SCAN", "program": "dft", "energy_above_hull_meV_per_atom": 0, "magnetic_order": "ferrimagnetic"}, "notes_on_the_results": {"notes": ["Those differ slightly, which adds to the error of any difference between the runs, and can by itself fail a check.", "Another cut of this face gives 1.71 J/m².", "The remaining notes are on the crystal's structure and ground state.", "Learned potentials relaxed some other structures of this formula and put them higher, and DFT didn't calculate them, so one may still be lower."]}, "run_times": {"this_property": ["The learned potential PET-OMat, first guess at the structure, which DFT may not use (5 atoms): 7 s on 4 vCPUs (AMD EPYC).", "The learned potential PET-OMat, screening and relaxations of candidate slabs, 3 runs (at most 96 atoms): from 28 s (1 face) to 2.4 min (12 faces) on 16 vCPUs (AMD EPYC), summing to 3.8 min.", "r²SCAN relaxation in a fixed cell, 3 runs (spin-polarised, cell with vacuum): from 22 s (15 atoms, 81 k-points, 4 steps) to 3.4 min (25 atoms, 45 k-points, 10 steps) on 16 vCPUs (AMD EPYC), summing to 5.0 min.", "r²SCAN single point, 7 runs (spin-polarised): from 31 s (15 atoms, 196 k-points, cell with vacuum) to 2.2 min (25 atoms, 98 k-points, cell with vacuum) on 16 vCPUs (AMD EPYC), summing to 7.7 min.", "r²SCAN single point, 2 runs (5 atoms, spin-polarised): 24 s (14×14×14 k-mesh) and 2.5 min (2,646 k-points) on 4 vCPUs (AMD EPYC).", "r²SCAN relaxation in a fixed cell, 2 runs (30 atoms, spin-polarised, cell with vacuum): 14 min (45 k-points, 6 steps) and 22 min (36 k-points, 7 steps) on 16 vCPUs (AMD EPYC).", "r²SCAN single point, with its SCF unconverged (30 atoms, 84 k-points, spin-polarised, cell with vacuum): 18 min on 16 vCPUs (AMD EPYC).", "r²SCAN single point (30 atoms, 84 k-points, spin-polarised, cell with vacuum): 50 min on 32 vCPUs (AMD EPYC).", "Together these used 46 vCPU-hours.", "These runs were for 5 cuts of its faces together."]}}